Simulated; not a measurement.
{"formula": "Na4FeU3N8", "space_group": "C2/m", "property": "relaxed structure and formation energy", "method": {"name": "r²SCAN", "program": "dft", "known_error": "On compounds of Pa to Cm in our tests, with or without rVV10, it missed over 50 measured formation enthalpies by 0.07 to 0.08 eV per atom and 147 volumes by 2.2% on average. Its competing phases and elements may have used any of our builds. Put on one zero, their energies agreed within 0.13 meV per atom in nine of ten, but about one magnetic run in fifty ended in another state."}, "notes": ["A learned potential took the relaxation's first steps, and DFT finished it. No distortion of lower symmetry was looked for, except any that an order of spins or orbitals brings, so the crystal may be unstable against one.", "The values with spin–orbit coupling rest on a further run, with no atom moved and the spins started along c. All the others leave it out. With Pa to Cm we haven't tested the coupling's effect on the formation energy against measurement, and it can differ much between functionals and between programs.", "The hull is built from a list of measured and predicted phases of these elements, in the same method. Most of those were relaxed by a learned potential and then loosely by DFT, which in a few left the potential's cell as it was.", "In our tests the cohesive energies of 22 transition metals missed by 0.4 eV per atom on average, and a compound carries its elements' errors in proportion.", "In our tests the cohesive energies of Th to Cm missed by up to 1 eV per atom.", "A label such as Na1 counts that element's sites, in the structure's order.", "Our list of phases has no other structure of this formula, so none was compared.", "One of its competing phases is an azide, and r²SCAN makes azides too stable beside N₂. In our tests without dispersion, 11 metal azides all came out below their measured formation enthalpies (Gray and Waddington, 1956, Proc. R. Soc. Lond. A 235, 106), by 0.5 to 1.1 eV for each N₃ group. So an azide can seem stable though the real one would release energy by giving off N₂.", "In our tests against measurement, r²SCAN bound U₂N₃ too strongly, by 0.12 to 0.15 eV per atom, though it had UN's formation energy right.", "Uranium has no stable isotope, so this crystal is radioactive.", "Its band edges weren't searched for again with spin–orbit coupling, so its gap with that may be too wide. Its two gaps alone don't show whether spin–orbit coupling has inverted the bands.", "r²SCAN can choose the wrong magnetic order, or give one to a crystal that really has none."], "caution": "Some of these results are doubtful; see the notes after them.", "structure": {"cell": {"a": 11.515, "b": 7.027, "c": 6.918, "beta": 126.36}, "sites": [["Na", "2a", 0, 0, 0], ["Na", "2b", 0, 0.5, 0], ["Na", "4e", 0.25, 0.25, 0], ["Fe", "2c", 0, 0, 0.5], ["U", "2d", 0, 0.5, 0.5], ["U", "4f", 0.25, 0.25, 0.5], ["N", "4i", 0.2234, 0, 0.67], ["N", "4i", 0.2728, 0, 0.3075], ["N", "8j", 0.0288, 0.275, 0.3068]], "relaxed_in": "r²SCAN", "before_relaxation": {"source": "a calculated one from the Alexandria database", "space_group": "R-3m", "cell": {"a": 6.845, "c": 16.865}, "sites": [["Na", "3a", 0, 0, 0], ["Na", "9e", 0.5, 0, 0], ["Fe", "3b", 0, 0, 0.5], ["U", "9d", 0.5, 0, 0.5], ["N", "6c", 0, 0, 0.2293], ["N", "18h", 0.1572, 0.8428, 0.1057]]}}, "values": {"formation_energy_eV_per_atom": -0.953, "energy_above_hull_meV_per_atom": 47, "cohesive_energy_eV_per_atom": 4.93, "band_gap_eV": 0.28, "density_g_per_cm3": 7.18, "volume_Å3_per_atom": 14.09, "magnetic_order": "antiferromagnetic", "kind_of_order_is_decided_in_this_method": true, "net_moment_μB_per_formula_unit": 0.0, "formation_energy_with_spin_orbit_eV_per_atom": -0.993, "band_gap_with_spin_orbit_eV": 0.2, "dimensions_of_bonding": 3, "is_polar": false, "nearest_neighbours_Å": {"U–N": 2.07, "Fe–N": 2.1, "Na–N": 2.51}, "neighbours": {"Na1 and Na3": "6 N at 2.54 to 2.75 Å [NaN₆ octahedron, angles 79 to 101°]", "Na2": "6 N (4 at 2.51 and 2 at 2.60 Å) [NaN₆ octahedron, angles 77 to 103°]", "Fe": "6 N (2 at 2.10 and 4 at 2.48 Å, the nearest two 180° apart) and 4 U at 3.37 Å", "U1": "6 N (2 at 2.12 and 4 at 2.22 Å) and 4 U at 3.37 Å [UN₆ octahedron, angles 79 to 101°]", "U2": "6 N (2 at 2.07, 2 at 2.23 and 2 at 2.31 Å), 2 Fe at 3.37 Å, 4 U (2 at 3.37 and 2 at 3.51 Å) and 6 Na (4 at 3.40 and 2 at 3.46 Å) [UN₆ octahedron, uneven bonds, angles 78 to 102°]", "N1": "1 Fe at 2.10 Å, 2 U at 2.23 Å and 3 Na (1 at 2.60 and 2 at 2.75 Å)", "N2": "3 U (1 at 2.12 and 2 at 2.31 Å) and 3 Na (1 at 2.54 and 2 at 2.65 Å)", "N3": "2 U at 2.07 and 2.22 Å (104° apart), 1 Fe at 2.48 Å and 3 Na (1 at 2.51, 1 at 2.60 and 1 at 2.74 Å)"}, "shortest_distances_of_other_pairs_Å": {"Na–Na": 3.37, "Na–Fe": 3.4}, "lowest_mixture_of_other_formulas": [{"formula": "NaUN2", "space_group": "R-3m", "share_of_atoms": 0.75, "formation_energy_eV_per_atom": -1.274, "structure_is_from": "Alexandria"}, {"formula": "Na2Fe2N3", "space_group": "P2_1/c", "share_of_atoms": 0.175, "formation_energy_eV_per_atom": -0.198, "structure_is_from": "Alexandria"}, {"formula": "NaN3", "space_group": "C2/m", "share_of_atoms": 0.05, "formation_energy_eV_per_atom": -0.13, "structure_is_from": "the Materials Project"}, {"formula": "FeN", "space_group": "F-43m", "share_of_atoms": 0.025, "formation_energy_eV_per_atom": -0.15, "structure_is_from": "the Materials Project"}], "energy_above_that_mixture_meV_per_atom": 47}, "notes_on_the_results": {"notes": ["The crystal's relaxation began in space group R-3m with 16 atoms in the primitive cell, and didn't keep that symmetry.", "Through their 6 N, Na1 and Na3 each share edges with 6 Na, 2 Fe and 4 U, and corners with 6 U. Through its 6 N, Na2 shares edges with 6 Na and 6 U, and corners with 6 Fe. Through its 6 N, Fe shares edges with 6 Na and 6 U, and corners with 6 Na. Through its 6 N, each U shares edges with 6 Na, 2 Fe and 4 U, and corners with 6 Na.", "The formation energy is relative to bcc Na, ferromagnetic bcc Fe, α-U and N₂ molecules.", "The starting structure's symmetry leaves electrons in a partly filled degenerate level, so strains that split it were tried too, and led to this state.", "Whether the band gap is direct is left open, since the calculated cell, of 32 atoms, is nearly 8 copies of a smaller one, whose bands it folds together.", "Calculated moments can open a gap as narrow as this crystal's in one that is really a metal, as r²SCAN's do in TaSe₂, though a real gap may also be wider."]}, "run_times": {"relaxation_and_ground_state": ["The learned potential PET-OMat, first guess at the structure, which DFT may not use (16 atoms): 7 s on 4 vCPUs (Intel Xeon).", "r²SCAN single point, 3 runs (16 atoms): from 17 s (6×6×6 k-mesh, light settings) to 22 s (50 k-points, spin-polarised) on 4 vCPUs (Intel Xeon), summing to 58 s.", "r²SCAN single point, 15 runs (spin-polarised): from 8 s (16 atoms, 6×6×6 k-mesh, light settings) to 2.1 min (64 atoms, 64 k-points, light settings) on 16 vCPUs (Intel Xeon), summing to 8.6 min.", "r²SCAN relaxation, 7 runs (spin-polarised): from 2.3 min (16 atoms, 6×6×6 k-mesh, 7 steps) to 23 min (64 atoms, 60 k-points, 12 steps) on 16 vCPUs (Intel Xeon), summing to 64 min.", "r²SCAN single point, 4 runs (32 atoms, 108 k-points, spin-polarised): from 74 s to 2.2 min on 16 vCPUs (Intel Xeon), summing to 5.9 min.", "r²SCAN single point with band energies, 4 runs (32 atoms, spin-polarised): from 35 s (36 k-points, bands at 13 k-points) to 2.7 min (96 k-points, bands at 103 k-points) on 16 vCPUs (Intel Xeon), summing to 6.1 min.", "r²SCAN+SOC single point with band energies (32 atoms, 36 k-points, bands at 13 k-points): 90 s on 16 vCPUs (Intel Xeon).", "Together these used 23 vCPU-hours."]}}